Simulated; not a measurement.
{"formula": "InGaN2", "space_group": "Pmc2_1", "property": "electric field gradients and quadrupole couplings", "method": {"name": "r²SCAN", "program": "dft", "known_error": "In our tests on 74 crystals, 83 quadrupole couplings of various elements lay typically 10% from the measured ones, and within 25% four times in five, though small ones can be far off."}, "notes": ["The gradients are for atoms at rest. Vzz is the tensor's principal value of largest size. A coupling is the size of eQVzz/h, for the isotope's tabulated quadrupole moment Q (Stone, IAEA, INDC(NDS)-0833, 2021). A site's number counts its element's sites in the structure's order.", "Spin–orbit coupling is left out, which can move the gradients at and beside In. In our tests it moved some heavy elements' by next to nothing, and Bi's in Bi₂Se₃ by over half."], "caution": "Some of these results are doubtful; see the notes after them.", "values": {"sites": {"In": {"Vzz_1e21_V_per_m2": -4.27, "asymmetry": 0.79, "isotope": "115In", "quadrupole_coupling_size_MHz": 79.6, "highest_NQR_line_MHz": 12.6}, "Ga": {"Vzz_1e21_V_per_m2": -1.91, "asymmetry": 0.83, "Vzz_axis": "at 32° to its shortest bond (to N)", "isotope": "69Ga", "quadrupole_coupling_size_MHz": 7.9, "highest_NQR_line_MHz": 4.38}, "N1": {"Vzz_1e21_V_per_m2": 0.74, "asymmetry": 0.46, "isotope": "14N", "quadrupole_coupling_size_MHz": 0.368, "highest_NQR_line_MHz": 0.318}, "N2": {"Vzz_1e21_V_per_m2": -1.26, "asymmetry": 0.52, "isotope": "14N", "quadrupole_coupling_size_MHz": 0.624, "highest_NQR_line_MHz": 0.55}}}, "structure": {"cell": {"a": 3.344, "b": 5.855, "c": 5.452}, "sites": [["In", "2a", 0, 0.1736, 0], ["Ga", "2b", 0.5, 0.3394, 0.499], ["N", "2a", 0, 0.1838, 0.6014], ["N", "2b", 0.5, 0.3573, 0.1423]], "relaxed_in": "r²SCAN", "starting_structure": "an ordered model of a disordered alloy, made by putting other elements into a structure from the Materials Project or the Crystallography Open Database and relaxing it with the learned potential PET-OMat"}, "ground_state": {"method": "r²SCAN", "program": "dft", "energy_above_hull_meV_per_atom": 33, "magnetic_order": "none"}, "notes_on_the_results": {"notes": ["By Löwdin's projections, Ga's p orbital along the axis of Vzz holds 0.49 electrons, and the two across it 0.48 each on average. These counts move charge from anions to cations, so they compare only between sites with like neighbours, and to about 0.03 electron. In our tests an imbalance of under 0.2 electron followed the gradient poorly.", "Where the asymmetry is near 1, Vzz's sign and axis say little.", "The remaining notes are on the crystal's structure and ground state.", "At its size, the gap in r²SCAN is typically 20 to 40% too narrow, by our tests, and can be under half the real one."]}, "run_times": {"this_property": ["r²SCAN single point with electric field gradients (8 atoms, 360 k-points): 8 s on 4 vCPUs (AMD EPYC).", "r²SCAN single point (8 atoms, 360 k-points): 11 s on 4 vCPUs (AMD EPYC).", "Together these used 76 vCPU-seconds."]}}